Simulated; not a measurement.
{"formula": "Au6ZnGe", "space_group": "I4/mmm", "property": "relaxed structure and formation energy", "method": {"name": "r²SCAN", "program": "dft", "known_error": "On alloys and other crystals with few anions or none in our tests, it missed measured formation enthalpies by 0.05 eV per atom and volumes by 1.5% on average. Its competing phases and elements may have used any of our builds. Put on one zero, their energies agreed within 0.13 meV per atom in nine of ten, but about one magnetic run in fifty ended in another state."}, "notes": ["The values with spin–orbit coupling rest on a further run, with no atom moved. All the others leave it out.", "The hull is built from a list of measured and predicted phases of these elements, in the same method. Most of those were relaxed by a learned potential and then loosely by DFT, which in a few left the potential's cell as it was.", "In our tests the cohesive energies of 22 transition metals missed by 0.4 eV per atom on average, and a compound carries its elements' errors in proportion.", "The states at the Fermi level are averaged over about 0.1 eV.", "A label such as Au1 counts that element's sites, in the structure's order.", "The formation energy is relative to fcc Au, hcp Zn and diamond Ge.", "Our list of phases has no other structure of this formula, so none was compared."], "values": {"formation_energy_eV_per_atom": 0.011, "energy_above_hull_meV_per_atom": 86, "cohesive_energy_eV_per_atom": 3.22, "band_gap_eV": 0.0, "states_at_fermi_level_per_eV_per_atom": 0.29, "unenhanced_sommerfeld_coefficient_mJ_per_K2_per_mol_of_atoms": 0.69, "density_g_per_cm3": 15.67, "volume_Å3_per_atom": 17.48, "magnetic_order": "none", "formation_energy_with_spin_orbit_eV_per_atom": 0.011, "band_gap_with_spin_orbit_eV": 0.0, "states_at_fermi_level_with_spin_orbit_per_eV_per_atom": 0.31, "dimensions_of_bonding": 3, "is_polar": false, "nearest_neighbours_Å": {"Au–Zn": 2.76, "Au–Au": 2.77, "Au–Ge": 2.84}, "neighbours": {"Au1": "1 Zn at 2.76 Å, 8 Au (4 at 2.84 and 4 at 2.91 Å) and 1 Ge at 2.91 Å", "Au2": "6 Au at 2.77 to 2.91 Å, 2 Zn at 2.84 Å and 2 Ge at 2.84 Å", "Zn": "10 Au (2 at 2.76 and 8 at 2.84 Å)", "Ge": "10 Au (8 at 2.84 and 2 at 2.91 Å)"}, "shortest_distances_of_other_pairs_Å": {"Zn–Ge": 3.51}, "lowest_mixture_of_other_formulas": [{"formula": "Au3Zn", "space_group": "Cmce", "share_of_atoms": 0.5, "formation_energy_eV_per_atom": -0.149, "structure_is_from": "the Materials Project"}, {"formula": "Au", "share_of_atoms": 0.375}, {"formula": "Ge", "share_of_atoms": 0.125}], "energy_above_that_mixture_meV_per_atom": 86}, "structure": {"cell": {"a": 4.968, "c": 11.334}, "sites": [["Au", "4e", 0, 0, 0.2434], ["Au", "8g", 0, 0.5, 0.1222], ["Zn", "2a", 0, 0, 0], ["Ge", "2b", 0, 0, 0.5]], "relaxed_in": "r²SCAN", "before_relaxation": {"source": "a calculated one from the Alexandria database", "space_group": "Fmmm", "cell": {"a": 6.288, "b": 7.701, "c": 11.821}, "sites": [["Au", "8i", 0, 0, 0.2437], ["Au", "16j", 0.25, 0.25, 0.1214], ["Zn", "4a", 0, 0, 0], ["Ge", "4b", 0, 0, 0.5]]}}, "notes_on_the_results": {"notes": ["DFT reaches this structure both by itself and after a learned potential has taken the relaxation's first steps. No distortion of lower symmetry was looked for, except any that an order of spins or orbitals brings, so the crystal may be unstable against one.", "The crystal's relaxation began in space group Fmmm with 8 atoms in the primitive cell, and ended within 0.03 Å of the higher symmetry of space group I4/mmm.", "No lower state came from starting with parallel spins."]}, "run_times": {"relaxation_and_ground_state": ["The learned potential PET-MAD, first guess at the structure, which DFT may not use (8 atoms): 11 s on 4 vCPUs (AMD EPYC).", "r²SCAN single point, 5 runs (8 atoms): from 9 s (75 k-points, spin-polarised) to 12 s (245 k-points, spin-polarised, light settings) on 4 vCPUs (AMD EPYC), summing to 53 s.", "r²SCAN relaxation, 3 runs (8 atoms): from 10 s (256 k-points, 6 steps) to 18 s (600 k-points, 6 steps) on 16 vCPUs (AMD EPYC), summing to 40 s.", "r²SCAN relaxation, 2 runs (8 atoms): 9 s (128 k-points, 2 steps) and 17 s (135 k-points, 7 steps) on 4 vCPUs (AMD EPYC).", "r²SCAN single point with band energies (8 atoms, 360 k-points, bands at 251 k-points): 11 s on 16 vCPUs (AMD EPYC).", "r²SCAN single point with density of states (8 atoms, 128 k-points, 1,024-point k-mesh for the density of states): 22 s on 4 vCPUs (AMD EPYC).", "r²SCAN+SOC single point with density of states (8 atoms, 128 k-points, 1,024-point k-mesh for the density of states): 24 s on 16 vCPUs (AMD EPYC).", "Together these used 27 vCPU-minutes."]}}